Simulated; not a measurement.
{"formula": "Ag2CdSiSe2S2", "space_group": "C2", "property": "point defect", "of": {"defect": "S vacancy"}, "method": {"name": "HSE06 supercell at one k-point, with the atoms held where r²SCAN left them after a search in PBEsol, and corrected for its size", "program": "VASP 6.6.1, with our DFT code for the band gap and the permittivities, and pydefect 0.10.1 for the correction", "known_error": "Seven anion vacancies' levels were 0.5 eV from measured ones on average."}, "notes": ["Charges from +2 to −2 were calculated, in a supercell of 48 atoms whose images lie 10.8 Å apart. There, at one mean-value k-point, away from Γ, VASP relaxed 14 defect structures with PBEsol, and then, with r²SCAN, the best at each charge that the defect held. A relaxation stops, often at its first step in the second functional, once it is predicted to gain under 4 meV more in the first or 8 meV in the second, and that gain is counted. One that runs out of steps may have up to 50 meV left. The size correction (after Kumagai and Oba) uses a static permittivity of 8.7 to 10.2 by axis.", "Only the nearest neighbours are listed, so longer bonds may be left out.", "The remaining notes are on the crystal's structure and ground state.", "r²SCAN puts Cu's and Ag's filled d levels too high, so such a compound's gap is typically 0.6 to 1.1 eV too narrow, and can close."], "caution": "Some of these results are doubtful; see the notes after them.", "values": {"host_band_gap_eV": 1.72, "stable_charges": [2, 0, -1], "transition_levels": [{"charges": "+2/0", "above_valence_band_eV": 0.44, "below_conduction_band_eV": 1.28}, {"charges": "0/-1", "above_valence_band_eV": 1.56, "below_conduction_band_eV": 0.15}]}, "structure": {"cell": {"a": 13.061, "b": 5.675, "c": 5.685, "beta": 115.06}, "sites": [["Ag", "4c", 0.2498, 0, 0.2875], ["Cd", "2a", 0, 0.5184, 0], ["Si", "2b", 0, 0.0255, 0.5], ["Se", "4c", 0.1207, 0.7959, 0.8344], ["S", "4c", 0.1065, 0.2337, 0.3819]], "relaxed_in": "r²SCAN", "starting_structure": "a calculated one from the Open Quantum Materials Database"}, "ground_state": {"method": "r²SCAN", "program": "our DFT code", "energy_above_hull_meV_per_atom": 33, "magnetic_order": "none"}, "notes_on_the_results": {"notes": ["VASP then ran HSE06 on five of the defect's structures and on the perfect cell, with the atoms held. Those are the states that were stable in r²SCAN or might become so, and the hybrid hasn't tested any other charge. The valence-band top is the perfect cell's highest level, moved by r²SCAN's step from its k-point to the true top, and the gap of 1.7 eV is HSE06's by our DFT code.", "As the Fermi level rises through the gap, the defect's charge goes from +2 to 0, then −1. (+2/0) lies 0.44 eV above the valence-band top and 1.28 eV below the conduction-band bottom. It takes more than one electron at once (negative U), and there the charge +1 lies 0.54 eV higher. (0/−1) lies 1.56 eV above the valence-band top and 0.15 eV below the conduction-band bottom.", "Counting from the valence-band top, the study from r²SCAN's energies, in the same gap, has (+2/0) at 0.32 eV; (0/−1) at 1.51 eV.", "At a charge of +2, its nearest Si (at first 2.14 Å away) moves about 0.75 Å outwards, its 2 nearest Ag (at first 2.52 Å away) move about 0.8 Å outwards, and its nearest Cd (at first 2.59 Å away) moves about 0.7 Å outwards. At a charge of 0, one Ag atom nearby moves 1.4 Å towards the site, and then has 1 Si at 2.64 Å, 2 Se at 2.65 to 3.17 Å, 1 Ag at 2.66 Å and 1 Cd at 3.08 Å, while one other Ag atom moves 1.2 Å towards the site. At a charge of −1, with one unpaired electron and 57% of the atoms' spin on one Cd, one Si and two Ag, one Ag atom nearby moves 1.7 Å towards the site, and then has 1 Si at 2.48 Å, 1 Ag at 2.74 Å, 1 Se at 2.74 Å and 1 Cd at 2.78 Å, while one other Ag atom moves 0.9 Å.", "Not every starting structure settled in the search for a distortion that traps an electron at a charge of +2, so a lower state at a charge of +1 may have been missed."]}, "run_times": {"this_property": ["Our DFT code, r²SCAN single point (8 atoms, 48 k-points): 9 s on 4 vCPUs (Intel Xeon 6975P-C).", "Our DFT code, HSE06 single point with band energies (8 atoms, 75 k-points, bands at 2 k-points): 75 s on 16 vCPUs (AMD EPYC).", "Our DFT code, r²SCAN single point with band energies (8 atoms, 5×5×5 k-mesh, bands at 4 k-points): 21 s on 4 vCPUs (AMD EPYC).", "Our DFT code, r²SCAN DFPT Γ-point phonons, permittivity and Born charges with their ground state (8 atoms, 128 k-points, further k-points of its own for the field's response): 4.7 min on 16 vCPUs (Intel Xeon).", "pydefect, finite-size charge corrections, 26 runs: 2 to 4 s each on 4 vCPUs (AMD EPYC), summing to 79 s.", "Its runs, timed or not, include those on the perfect crystal, and the semilocal search for the defect's structures."]}}